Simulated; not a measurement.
{"formula": "Y5Sb2Te2", "space_group": "Cmce", "property": "magnetic ground state among collinear orders", "method": {"name": "r²SCAN+rVV10", "program": "dft", "known_error": "On metals with no moment on V to Ni or in an f shell in our tests, it told rightly whether a magnet has a net moment or is an antiferromagnet in 4 of 7, gave moments to 7 of 18 that have no magnetic order, and made weak magnets' moments several times too large. Its competing phases and elements may have used any of our builds. Put on one zero, their energies agreed within 0.13 meV per atom in nine of ten, but about one magnetic run in fifty ended in another state."}, "notes": ["The moments are spins alone, and a site's is that within a sphere whose radius is about 0.4 of its atom's shortest bond.", "A label such as Y1 counts that element's sites, in the structure's order.", "The values with spin–orbit coupling rest on a further run, with no atom moved and the spins started along c. All the others leave it out."], "caution": "Some of these results are doubtful; see the notes after them.", "structure": {"cell": {"a": 15.266, "b": 8.065, "c": 8.088}, "sites": [["Y", "4a", 0, 0, 0], ["Y", "16g", 0.1348, 0.1576, 0.3421], ["Sb", "8f", 0, 0.1451, 0.6434], ["Te", "8d", 0.1997, 0, 0]], "relaxed_in": "r²SCAN+rVV10", "starting_structure": "a calculated one from the Alexandria database"}, "values": {"magnetic_order": "ferromagnetic", "kind_of_order_is_decided_in_this_method": false, "net_moment_μB_per_formula_unit": 0.84, "magnetisation_T": 0.039, "site_moments_μB": {"Y1": 0.1, "Y2": 0.07}, "spin_polarisation_at_fermi_level_percent": -37, "with_spin_orbit": {"net_spin_moment_μB_per_formula_unit": 0.8}, "without_it_on_the_same_k_points": {"net_spin_moment_μB_per_formula_unit": 0.81}, "list_of_orders": [{"order": "parallel spins", "energy_meV_per_magnetic_atom": 0}, {"order": "no moments", "energy_meV_per_magnetic_atom": 2.6}]}, "ground_state": {"method": "r²SCAN+rVV10", "program": "dft", "energy_above_hull_meV_per_atom": 85}, "notes_on_the_results": {"notes": ["By their coarse meshes of k-points, the list's energies can be several meV off.", "The polarisation is averaged over about 0.1 eV, and is negative since it favours the minority spin.", "The magnetic order is undecided, since the lowest states are too close to rank with confidence. One of them has no moments, and the values are for another. The pairs that Te bridges at over 140° are Y–Te–Y at 5.86 to 6.09 Å (140 to 145°). DFT often gives a metal weak moments that the real one lacks, so this one's may not be real.", "This is the lowest state found from eight collinear starts. The list's distances and energies, per Y, are from rougher runs with fewer k-points, on the structure relaxed from parallel spins. With the two compared states relaxed and with the full k-points, the best other state lies 1.3 meV per Y higher."]}}